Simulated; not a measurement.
{"formula": "LaMg2TaN4", "space_group": "Pmn2_1", "property": "lattice thermal conductivity", "of": {"temperature_K": 600}, "method": {"name": "the phonons' Boltzmann equation with three-phonon, four-phonon and isotope scattering, and wave-like tunnelling between branches, on forces from r²SCAN", "program": "The DFT code, phono3py 4.13 and FourPhonon 1.3, with our own scripts for the force constants", "known_error": "In our test of r²SCAN near 300 K on 44 crystals that are bonded in three dimensions, it lay typically 13% above single crystals' measured values and 50% above polycrystals', and one in ten was off by a factor of 2."}, "notes": ["The crystal is taken as perfectly ordered, and any mixing of its elements on one kind of site, as in a solid solution, would usually lower the conductivity, and greatly if their masses differ widely.", "The conductivity is a mean over directions, for the perfect lattice as it is at 0 K, whether or not that survives to this temperature.", "The force constants were fitted to the forces in 86 randomly displaced supercells, with Born charges found by perturbation theory with r²SCAN.", "The strongest bonds set the cubic forces' share, which says little of a loosely held atom.", "The carriers' medians are weighted by the heat that each mode carries, and that of the free path needn't be the product of the other two. These medians follow whichever modes still carry the heat, so more scattering can raise them.", "The carriers' speed along a direction is only its part that way, and the figures that name no direction are of the mean.", "Branches are counted from the lowest at each wavevector.", "The phonons' mesh has 441 wavevectors, and a listed mode's share of the heat is that of all its equivalent wavevectors together. The modes nearest Γ also stand for the longer waves that the mesh misses, so their shares, and those of the lowest frequencies, depend on the mesh.", "Tunnelling between branches is in the conductivity, and is left out of the shares of the heat and of the medians.", "An element's sites are numbered in the order in which the structure lists them.", "Wavevectors q are in the reciprocal axes of the conventional cell.", "The values leave out spin–orbit coupling.", "The remaining notes are on the crystal's structure and ground state.", "The gap in r²SCAN is typically 20 to 30% too narrow, by our tests."], "values": {"conductivity_W_per_m_K": 4.2, "conductivity_by_axis_W_per_m_K": {"a": 6.0, "b": 2.7, "c": 3.9}, "isotopically_pure_conductivity_W_per_m_K": 4.2, "conductivity_in_100_nm_grains_W_per_m_K": 2.8, "conductivity_by_axis_within_one_100_nm_grain_W_per_m_K": {"a": 4.0, "b": 1.8, "c": 2.7}, "frequency_below_which_heat_is_carried_in_100_nm_grains_cm-1": {"50%": 65, "90%": 262}, "percent_of_heat_by_the_lowest_three_branches_in_100_nm_grains": 61, "lattice_thermal_diffusivity_mm2_per_s": 1.6, "isochoric_heat_capacity_MJ_per_m3_K": 2.55, "heat_carriers": {"median_free_path_nm": 44, "median_speed_km_per_s": 2.7, "median_lifetime_ps": 13, "percent_of_heat_capacity_that_carries_half_the_heat": 0.53}, "heat_carriers_along_the_best_direction": {"median_speed_km_per_s": 2.5, "median_lifetime_ps": 12, "percent_of_heat_capacity_that_carries_half_the_heat": 0.3}, "heat_carriers_along_the_worst_direction": {"median_speed_km_per_s": 1.9, "median_lifetime_ps": 14, "percent_of_heat_capacity_that_carries_half_the_heat": 0.2}, "frequency_below_which_heat_is_carried_cm-1": {"50%": 49, "90%": 226}, "percent_of_heat_by_frequency_cm-1": {"0 to 50": 52, "50 to 100": 26, "100 to 150": 8, "150 to 200": 2, "200 to 250": 4, "250 to 300": 2, "300 to 350": 1, "over 350": 4}, "percent_of_heat_by_branch": {"1": 21, "2": 32, "3": 22, "4": 2, "5": 5, "6": 2, "7 to 48": 16}, "modes_that_carry_the_most_heat": [{"branch": 2, "at": "q = (1/7, 0, 0)", "equivalent_wavevectors": 2, "frequency_cm-1": 23, "speed_km_per_s": 3.5, "lifetime_ps": 110, "percent_of_heat": 4.3}, {"branch": 3, "at": "q = (1/7, 0, 0)", "equivalent_wavevectors": 2, "frequency_cm-1": 37, "speed_km_per_s": 5.6, "lifetime_ps": 40, "percent_of_heat": 4.1}, {"branch": 2, "at": "q = (0, 0, 1/9)", "equivalent_wavevectors": 2, "frequency_cm-1": 22, "speed_km_per_s": 3.1, "lifetime_ps": 92, "percent_of_heat": 3.1}, {"branch": 2, "at": "q = (1/7, 1/7, 0)", "equivalent_wavevectors": 4, "frequency_cm-1": 32, "speed_km_per_s": 3.0, "lifetime_ps": 46, "percent_of_heat": 2.8}, {"branch": 3, "at": "q = (1/7, 0, 1/9)", "equivalent_wavevectors": 4, "frequency_cm-1": 54, "speed_km_per_s": 5.6, "lifetime_ps": 14, "percent_of_heat": 2.7}, {"branch": 3, "at": "q = (0, 0, 1/9)", "equivalent_wavevectors": 2, "frequency_cm-1": 38, "speed_km_per_s": 5.5, "lifetime_ps": 24, "percent_of_heat": 2.5}, {"branch": 3, "at": "q = (1/7, 1/7, 1/9)", "equivalent_wavevectors": 8, "frequency_cm-1": 66, "speed_km_per_s": 4.8, "lifetime_ps": 9.2, "percent_of_heat": 2.4}, {"branch": 1, "at": "q = (1/7, 0, 0)", "equivalent_wavevectors": 2, "frequency_cm-1": 19, "speed_km_per_s": 3.0, "lifetime_ps": 83, "percent_of_heat": 2.4}], "heat_capacity_weighted_anharmonic_linewidth_percent_of_frequency": 2.6, "cubic_forces_at_classical_thermal_displacements_percent_of_harmonic": 22, "four_phonon_percent_of_heat_carrying_phonons_scattering": 6, "tunnelling_percent_of_conductivity": 7}, "structure": {"cell": {"a": 7.399, "b": 5.925, "c": 5.478}, "sites": [["La", "2a", 0, 0.1785, 0], ["Mg", "4b", 0.2493, 0.3316, 0.4849], ["Ta", "2a", 0, 0.8061, 0.4801], ["N", "2a", 0, 0.1348, 0.5342], ["N", "2a", 0, 0.7853, 0.1264], ["N", "4b", 0.2159, 0.6612, 0.6066]], "relaxed_in": "r²SCAN", "starting_structure": "a calculated one from the Alexandria database"}, "ground_state": {"method": "r²SCAN", "program": "dft", "energy_above_hull_meV_per_atom": 15, "magnetic_order": "none"}, "notes_on_the_results": {"notes": ["The conductivity would be 6% higher without four-phonon scattering, and unchanged in the relaxation-time approximation.", "Our own correction for the longest sound waves, which phono3py's mesh samples poorly, gives 15% of the conductivity.", "The grains' walls are taken to scatter every phonon. The conductivity in grains includes 0.31 W/(m K) of tunnelling, which was calculated again with the walls' scattering added to the modes' widths. The values by axis within one grain include tunnelling.", "Tunnelling isn't calculated again for the mean values without four-phonon scattering and with one isotope of each element, but is held at 0.31 W/(m K).", "By the fitted force constants, the lowest optical mode at Γ is 82 cm⁻¹, moving the atoms mostly along a, with 61% of its kinetic energy on La, 29% on Ta and 10% on N (10% on N3); and the lowest mode of the waves that double the cell, at q = (1/2, 1/2, 0), is 52 cm⁻¹, with 54% of its kinetic energy on La, 30% on Ta and 11% on N. A mode can be low because its atoms are heavy, so these shares needn't show which atom is held most loosely.", "A separate calculation of its harmonic spectrum, by frozen waves, found no imaginary mode at its own wavevectors."]}, "run_times": {"this_property": ["Drawing of randomly displaced supercells: 2 s on 4 vCPUs (AMD EPYC).", "r²SCAN single point, 66 runs: from 7 s (64 atoms, 6 k-points) to 21 s (80 atoms, 2×2×2 k-mesh) on 16 vCPUs (AMD EPYC), summing to 14 min.", "r²SCAN single point, 24 runs: from 12 s (48 atoms, 4 k-points) to 27 s (64 atoms, 4 k-points) on 4 vCPUs (AMD EPYC), summing to 8.5 min.", "r²SCAN DFPT permittivity and Born charges with their ground state (16 atoms, 36 k-points, further k-points of its own for the field's response): 19 s on 16 vCPUs (AMD EPYC).", "phono3py and FourPhonon, phonon Boltzmann transport with three-phonon scattering and randomly sampled four-phonon processes, after a fit of force constants to given forces (16 atoms, 441 three-phonon q-points): 4.5 min on 16 vCPUs (AMD EPYC).", "Together these used 5.5 vCPU-hours."]}}